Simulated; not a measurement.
{"formula": "Sc8MnAl2", "space_group": "Immm", "property": "electric field gradients and quadrupole couplings", "method": {"name": "r²SCAN", "program": "dft", "known_error": "In our tests on 74 crystals, none a known magnet or with a U, 83 quadrupole couplings lay typically 10% from the measured ones, but small ones can be far off, and in four salts with nearly degenerate d orbitals Fe's Mössbauer splittings were mostly 1.6 to 3 times too large."}, "notes": ["The gradients are for atoms at rest. Vzz is the tensor's principal value of largest size. A coupling is the size of eQVzz/h, for the isotope's tabulated quadrupole moment Q (Stone, IAEA, INDC(NDS)-0833, 2021). A site's number counts its element's sites in the structure's order.", "The gradients are those of the magnetic state, whose order, uneven filling of the orbitals or slight distortion can give a site a gradient or an asymmetry that the structure's symmetry forbids. Where it makes a site's atoms differ, the largest is given. An NQR line leaves out the hyperfine field of that order, which would split it.", "The remaining notes are on the crystal's structure and ground state.", "r²SCAN can give a metal moments that are too large, or that the real one lacks, and can choose the wrong order."], "caution": "Some of these results are doubtful; see the notes after them.", "structure": {"cell": {"a": 4.979, "b": 6.625, "c": 14.513}, "sites": [["Sc", "4g", 0, 0.2613, 0], ["Sc", "4i", 0, 0, 0.1845], ["Sc", "8l", 0, 0.2287, 0.3691], ["Mn", "2b", 0, 0.5, 0.5], ["Al", "4j", 0.5, 0, 0.313]], "relaxed_in": "r²SCAN", "starting_structure": "a calculated one from the Alexandria database"}, "values": {"sites": {"Sc1": {"Vzz_1e21_V_per_m2": 1.42, "asymmetry": 0.35, "isotope": "45Sc", "quadrupole_coupling_size_MHz": 7.55, "highest_NQR_line_MHz": 1.6}, "Sc2": {"Vzz_1e21_V_per_m2": 1.39, "asymmetry": 0.78, "isotope": "45Sc", "quadrupole_coupling_size_MHz": 7.38, "highest_NQR_line_MHz": 1.48}, "Sc3": {"Vzz_1e21_V_per_m2": 1.85, "asymmetry": 0.25, "isotope": "45Sc", "quadrupole_coupling_size_MHz": 9.82, "highest_NQR_line_MHz": 2.09}, "Mn": {"Vzz_1e21_V_per_m2": -5.54, "asymmetry": 0.98, "isotope": "55Mn", "quadrupole_coupling_size_MHz": 44.2, "highest_NQR_line_MHz": 11.7}, "Al": {"Vzz_1e21_V_per_m2": -0.86, "asymmetry": 0.88, "Vzz_axis": "along a", "isotope": "27Al", "quadrupole_coupling_size_MHz": 3.04, "highest_NQR_line_MHz": 0.82}}}, "ground_state": {"method": "r²SCAN", "program": "dft", "energy_above_hull_meV_per_atom": 79, "magnetic_order": "ferrimagnetic", "kind_of_order_is_decided_in_this_method": false}, "notes_on_the_results": {"notes": ["By Löwdin's projections, Al's p orbital along the axis of Vzz holds 1.03 electrons, and the two across it 0.99 each on average. These counts move charge from anions to cations, so they compare only between sites with like neighbours, and to about 0.03 electron. In our tests an imbalance of under 0.2 electron followed the gradient poorly.", "At Sc1, Sc2, Sc3 and Mn, a coarser mesh of k-points may change the gradient by up to a quarter, or by 0.04 × 10²¹ V/m² where it is small.", "Where the asymmetry is near 1, Vzz's sign and axis say little.", "The remaining notes are on the crystal's structure and ground state.", "The magnetic order is undecided, since the lowest states are too close to rank with confidence."]}, "run_times": {"this_property": ["r²SCAN single point with electric field gradients, 2 runs (11 atoms, spin-polarised): 33 s (432 k-points) and 68 s (960 k-points) on 16 vCPUs.", "r²SCAN single point (11 atoms, 480 k-points, spin-polarised): 37 s on 16 vCPUs (AMD EPYC).", "Together these used 37 vCPU-minutes."]}}